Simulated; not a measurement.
{"formula": "TiMo3Mn2B4", "space_group": "Amm2", "property": "altermagnetism and spin splitting", "method": {"name": "r²SCAN", "program": "dft", "known_error": "Its classing of a given order agreed with a second analysis for all 137 antiferromagnets in our tests, so it is as sure as the calculated order and structure."}, "notes": ["The remaining notes are on the crystal's structure and ground state.", "r²SCAN can give a metal moments that are too large, or that the real one lacks, and can choose the wrong order."], "structure": {"cell": {"a": 3.165, "b": 8.159, "c": 8.248}, "sites": [["Ti", "2a", 0, 0, 0], ["Mo", "2a", 0, 0, 0.3577], ["Mo", "4d", 0, 0.1776, 0.6785], ["Mn", "4e", 0.5, 0.2481, 0.9277], ["B", "2b", 0.5, 0, 0.5662], ["B", "2b", 0.5, 0, 0.7883], ["B", "4e", 0.5, 0.1101, 0.1777]], "relaxed_in": "r²SCAN", "starting_structure": "a calculated one, made by putting other elements into a structure from the Materials Project or the Crystallography Open Database and relaxing it with the learned potential PET-OMat"}, "values": {"is_altermagnet": false, "largest_spin_moment_within_a_sphere_μB": 2.64, "best_other_order_less_best_altermagnet_meV_per_magnetic_atom": -23}, "ground_state": {"method": "r²SCAN", "program": "dft", "energy_above_hull_meV_per_atom": 24, "magnetic_order": "antiferromagnetic"}, "notes_on_the_results": {"notes": ["In the calculated order, spins are parallel out to 4.05 Å, and opposed in 2/3 of the Mn–Mn pairs at 4.12 Å and in none at 5.14 Å. The real crystal's pattern can be another.", "It isn't an altermagnet, since a translation takes one spin's atoms to the other's, which makes the two spins' bands the same at every k-point. Of the orders that were searched, the best altermagnet lies 23 meV per Mn higher. That compares the best order of each sort on the structure and k-points of the search's rougher runs, and so leaves out what each gains by relaxing."]}}